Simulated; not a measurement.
{"material": "amorphous Nd₂O₃ on 4H-SiC", "family": "amorphous insulators on GaN and silicon carbide", "design": {"channel": "4H-SiC", "host": "Nd", "guest": null, "share": 0.5, "nitrogen": 0}, "what": "one periodic stack of partly crystallised Nd₂O₃ and 4H-SiC(0001), with two interfaces", "formula": "Nd34C120H24O63Si120", "method": "Quenched from the melt with the learned potential PET-MAD, and partly relaxed in r²SCAN (our DFT code) with the channel's inner planes held. The barriers use this stack's line-up, HSE06 edges for the channel, and dielectric-dependent PBE0 edges for the vibrating glass. The channel is two mirrored halves, whose backs are capped with hydrogen and face each other across a gap.", "check_against_measurements": {"summary": "Barriers for holes were compared with 18 photoemission values from three groups, mostly of simple oxides on GaN. A change of insulator within one group's values was 0.63 eV off, against 1.03 eV for predicting no change, but among the metal oxides alone it was hardly better than predicting no change. Barriers for electrons failed the same check (1.6 eV off, no better than no change), and oxynitrides, the interface's own dipole and the other properties are unchecked.", "properties": {"barrier for holes": {"bar": "missed, with an error in a change of 0.63 eV, where 0.5 was allowed and predicting no change gives 1.03", "least_change_taken_as_resolved": "0.65 eV"}}, "failed": {"barrier for electrons": "an error in a change of 1.63 eV, against a bar of 0.50 and 1.60 for predicting no change"}}, "known_limit": "Against 12 measured cases on GaN and SiC, ten of this method's conduction edges were within about 0.8 eV, as often high as low. MgO's was about 3 eV too low, and that of an oxide of Al and Ti 1.5 eV too high. So a change in the barrier for electrons between insulators was no better than predicting none. Where our DFT code holds a lanthanide's 4f shell in the core, it uses pslibrary's PAW files with an added f projector. That projector was set by agreement with VASP, so a repeat in VASP isn't wholly independent.", "caveats": ["The learned potential treated Nd as La. DFT has Nd with its 4f shell in the core, so the edges leave out any 4f levels.", "By our own rule, a cell is partly crystallised if its cations' strongest Bragg peak is over half a perfect crystal's. Glassy ones have 0.15 to 0.4 of it, and some lie between.", "The hybrid's gaps of these glasses can miss those of real films by about 2 eV either way. Silica's is 9.9 eV against a measured 8.9 (Afanas'ev and Stesmans, 2000), and MgO's barriers on GaN are 2.3 eV for holes and 0.1 for electrons, against a measured 1.2 and 2.8 (Supardan and colleagues, 2019)."], "caution": "Some of these results are doubtful; see the notes after them.", "quench_ps": 13.8, "partly_crystallised": true, "strongest_bragg_peak_of_the_cations": 0.603, "barriers_ev": {"electrons": -0.48, "holes": 2.296}, "r2scan_gap_at_one_k_point_ev": 1.683, "largest_force_left_ev_angstrom": 0.114, "structure_from_learned_potential": {"lattice_angstrom": [[9.228, 5.328, 0.0], [-9.228, 5.328, 0.0], [0.0, 0.0, 46.511]], "sites_fractional": [["Si", 0.9999, 0.5018, 0.5906], ["Si", 0.1649, 0.8345, 0.5904], ["Si", 0.9954, 0.9965, 0.5897], ["Si", 0.1633, 0.3326, 0.5913], ["Si", 0.3327, 0.6708, 0.5882], ["Si", 0.3327, 0.1669, 0.5917], ["Si", 0.4946, 0.5019, 0.5909], ["Si", 0.6644, 0.832, 0.5835], ["Si", 0.5043, 0.0021, 0.5896], ["Si", 0.666, 0.334, 0.5892], ["Si", 0.8285, 0.6648, 0.589], ["Si", 0.8317, 0.1655, 0.5885], ["C", 0.1645, 0.6682, 0.5758], ["C", 0.3344, 0.0014, 0.577], ["C", 0.165, 0.1657, 0.5771], ["C", 0.3292, 0.4999, 0.5762], ["C", 0.4992, 0.8351, 0.5741], ["C", 0.4975, 0.3346, 0.5769], ["C", 0.6621, 0.6636, 0.5749], ["C", 0.8328, 0.0, 0.5745], ["C", 0.667, 0.1681, 0.5751], ["C", 0.8331, 0.5001, 0.5757], ["C", 0.9976, 0.8322, 0.5758], ["C", 0.9991, 0.334, 0.5763], ["Si", 0.1657, 0.6667, 0.5354], ["Si", 0.3334, 0.0006, 0.5359], ["Si", 0.1668, 0.1667, 0.536], ["Si", 0.3322, 0.4993, 0.5356], ["Si", 0.4997, 0.8337, 0.5341], ["Si", 0.499, 0.3333, 0.5359], ["Si", 0.6656, 0.6655, 0.5345], ["Si", 0.8336, 0.0002, 0.5343], ["Si", 0.6666, 0.1672, 0.535], ["Si", 0.8337, 0.4999, 0.5354], ["Si", 0.0, 0.8332, 0.5354], ["Si", 0.0002, 0.3339, 0.5356], ["C", 0.1667, 0.5, 0.5217], ["C", 0.3333, 0.8333, 0.5217], ["C", 0.1667, 1.0, 0.5217], ["C", 0.3333, 0.3333, 0.5217], ["C", 0.5, 0.6667, 0.5217], ["C", 0.5, 0.1667, 0.5217], ["C", 0.6667, 0.5, 0.5217], ["C", 0.8333, 0.8333, 0.5217], ["C", 0.6667, 1.0, 0.5217], ["C", 0.8333, 0.3333, 0.5217], ["C", 0.0, 0.6667, 0.5217], ["C", 0.0, 0.1667, 0.5217], ["Si", 0.1667, 0.5, 0.4809], ["Si", 0.3333, 0.8333, 0.4809], ["Si", 0.1667, 1.0, 0.4809], ["Si", 0.3333, 0.3333, 0.4809], ["Si", 0.5, 0.6667, 0.4809], ["Si", 0.5, 0.1667, 0.4809], ["Si", 0.6667, 0.5, 0.4809], ["Si", 0.8333, 0.8333, 0.4809], ["Si", 0.6667, 1.0, 0.4809], ["Si", 0.8333, 0.3333, 0.4809], ["Si", 0.0, 0.6667, 0.4809], ["Si", 0.0, 0.1667, 0.4809], ["C", 0.1667, 0.6667, 0.4674], ["C", 0.3333, 0.0, 0.4674], ["C", 0.1667, 0.1667, 0.4674], ["C", 0.3333, 0.5, 0.4674], ["C", 0.5, 0.8333, 0.4674], ["C", 0.5, 0.3333, 0.4674], ["C", 0.6667, 0.6667, 0.4674], ["C", 0.8333, 0.0, 0.4674], ["C", 0.6667, 0.1667, 0.4674], ["C", 0.8333, 0.5, 0.4674], ["C", 0.0, 0.8333, 0.4674], ["C", 0.0, 0.3333, 0.4674], ["Si", 0.1667, 0.6667, 0.4268], ["Si", 0.3333, 0.0, 0.4268], ["Si", 0.1667, 0.1667, 0.4268], ["Si", 0.3333, 0.5, 0.4268], ["Si", 0.5, 0.8333, 0.4268], ["Si", 0.5, 0.3333, 0.4268], ["Si", 0.6667, 0.6667, 0.4268], ["Si", 0.8333, 0.0, 0.4268], ["Si", 0.6667, 0.1667, 0.4268], ["Si", 0.8333, 0.5, 0.4268], ["Si", 0.0, 0.8333, 0.4268], ["Si", 0.0, 0.3333, 0.4268], ["C", 1.0, 0.5, 0.4134], ["C", 0.1667, 0.8333, 0.4134], ["C", 0.0, 0.0, 0.4134], ["C", 0.1667, 0.3333, 0.4134], ["C", 0.3333, 0.6667, 0.4134], ["C", 0.3333, 0.1667, 0.4134], ["C", 0.5, 0.5, 0.4134], ["C", 0.6667, 0.8333, 0.4134], ["C", 0.5, 1.0, 0.4134], ["C", 0.6667, 0.3333, 0.4134], ["C", 0.8333, 0.6667, 0.4134], ["C", 0.8333, 0.1667, 0.4134], ["Si", 1.0, 0.5, 0.3727], ["Si", 0.1667, 0.8333, 0.3727], ["Si", 0.0, 0.0, 0.3727], ["Si", 0.1667, 0.3333, 0.3727], ["Si", 0.3333, 0.6667, 0.3727], ["Si", 0.3333, 0.1667, 0.3727], ["Si", 0.5, 0.5, 0.3727], ["Si", 0.6667, 0.8333, 0.3727], ["Si", 0.5, 1.0, 0.3727], ["Si", 0.6667, 0.3333, 0.3727], ["Si", 0.8333, 0.6667, 0.3727], ["Si", 0.8333, 0.1667, 0.3727], ["C", 0.1667, 0.6667, 0.3591], ["C", 0.3333, 0.0, 0.3591], ["C", 0.1667, 0.1667, 0.3591], ["C", 0.3333, 0.5, 0.3591], ["C", 0.5, 0.8333, 0.3591], ["C", 0.5, 0.3333, 0.3591], ["C", 0.6667, 0.6667, 0.3591], ["C", 0.8333, 0.0, 0.3591], ["C", 0.6667, 0.1667, 0.3591], ["C", 0.8333, 0.5, 0.3591], ["C", 0.0, 0.8333, 0.3591], ["C", 0.0, 0.3333, 0.3591], ["H", 0.1667, 0.6667, 0.3361], ["H", 0.3333, 0.0, 0.3361], ["H", 0.1667, 0.1667, 0.3361], ["H", 0.3333, 0.5, 0.3361], ["H", 0.5, 0.8333, 0.3361], ["H", 0.5, 0.3333, 0.3361], ["H", 0.6667, 0.6667, 0.3361], ["H", 0.8333, 0.0, 0.3361], ["H", 0.6667, 0.1667, 0.3361], ["H", 0.8333, 0.5, 0.3361], ["H", 0.0, 0.8333, 0.3361], ["H", 0.0, 0.3333, 0.3361], ["Si", 0.9991, 0.5, 0.0004], ["Si", 0.1681, 0.832, 0.9991], ["Si", 0.0042, 0.003, 0.0002], ["Si", 0.173, 0.3415, 0.9999], ["Si", 0.3455, 0.6708, 0.001], ["Si", 0.3338, 0.1644, 0.9999], ["Si", 0.5013, 0.499, 0.0002], ["Si", 0.6735, 0.8406, 0.9996], ["Si", 0.5028, 0.0018, 0.9992], ["Si", 0.6656, 0.3342, 0.9998], ["Si", 0.8332, 0.6647, 0.9996], ["Si", 0.8402, 0.1712, 0.9984], ["C", 0.1709, 0.6666, 0.0125], ["C", 0.3343, 0.9984, 0.0131], ["C", 0.1699, 0.1708, 0.013], ["C", 0.3384, 0.5023, 0.0143], ["C", 0.5069, 0.8391, 0.0138], ["C", 0.4997, 0.3323, 0.0136], ["C", 0.6682, 0.6689, 0.0127], ["C", 0.8385, 0.005, 0.0133], ["C", 0.6706, 0.1688, 0.0122], ["C", 0.8332, 0.4998, 0.0137], ["C", 0.0015, 0.833, 0.0128], ["C", 0.0033, 0.3358, 0.0132], ["Si", 0.1674, 0.6668, 0.0538], ["Si", 0.3334, 0.9995, 0.0539], ["Si", 0.1673, 0.1676, 0.0539], ["Si", 0.3341, 0.5001, 0.0545], ["Si", 0.5014, 0.8346, 0.0543], ["Si", 0.4998, 0.333, 0.0541], ["Si", 0.6668, 0.6671, 0.0538], ["Si", 0.8341, 0.0011, 0.054], ["Si", 0.6675, 0.1669, 0.0536], ["Si", 0.8331, 0.4999, 0.0542], ["Si", 0.0002, 0.8332, 0.0538], ["Si", 0.0003, 0.3334, 0.054], ["C", 0.1667, 0.5, 0.0676], ["C", 0.3333, 0.8333, 0.0676], ["C", 0.1667, 1.0, 0.0676], ["C", 0.3333, 0.3333, 0.0676], ["C", 0.5, 0.6667, 0.0676], ["C", 0.5, 0.1667, 0.0676], ["C", 0.6667, 0.5, 0.0676], ["C", 0.8333, 0.8333, 0.0676], ["C", 0.6667, 1.0, 0.0676], ["C", 0.8333, 0.3333, 0.0676], ["C", 0.0, 0.6667, 0.0676], ["C", 0.0, 0.1667, 0.0676], ["Si", 0.1667, 0.5, 0.1083], ["Si", 0.3333, 0.8333, 0.1083], ["Si", 0.1667, 1.0, 0.1083], ["Si", 0.3333, 0.3333, 0.1083], ["Si", 0.5, 0.6667, 0.1083], ["Si", 0.5, 0.1667, 0.1083], ["Si", 0.6667, 0.5, 0.1083], ["Si", 0.8333, 0.8333, 0.1083], ["Si", 0.6667, 1.0, 0.1083], ["Si", 0.8333, 0.3333, 0.1083], ["Si", 0.0, 0.6667, 0.1083], ["Si", 0.0, 0.1667, 0.1083], ["C", 0.1667, 0.6667, 0.1218], ["C", 0.3333, 0.0, 0.1218], ["C", 0.1667, 0.1667, 0.1218], ["C", 0.3333, 0.5, 0.1218], ["C", 0.5, 0.8333, 0.1218], ["C", 0.5, 0.3333, 0.1218], ["C", 0.6667, 0.6667, 0.1218], ["C", 0.8333, 0.0, 0.1218], ["C", 0.6667, 0.1667, 0.1218], ["C", 0.8333, 0.5, 0.1218], ["C", 0.0, 0.8333, 0.1218], ["C", 0.0, 0.3333, 0.1218], ["Si", 0.1667, 0.6667, 0.1624], ["Si", 0.3333, 0.0, 0.1624], ["Si", 0.1667, 0.1667, 0.1624], ["Si", 0.3333, 0.5, 0.1624], ["Si", 0.5, 0.8333, 0.1624], ["Si", 0.5, 0.3333, 0.1624], ["Si", 0.6667, 0.6667, 0.1624], ["Si", 0.8333, 0.0, 0.1624], ["Si", 0.6667, 0.1667, 0.1624], ["Si", 0.8333, 0.5, 0.1624], ["Si", 0.0, 0.8333, 0.1624], ["Si", 0.0, 0.3333, 0.1624], ["C", 1.0, 0.5, 0.1758], ["C", 0.1667, 0.8333, 0.1758], ["C", 0.0, 0.0, 0.1758], ["C", 0.1667, 0.3333, 0.1758], ["C", 0.3333, 0.6667, 0.1758], ["C", 0.3333, 0.1667, 0.1758], ["C", 0.5, 0.5, 0.1758], ["C", 0.6667, 0.8333, 0.1758], ["C", 0.5, 1.0, 0.1758], ["C", 0.6667, 0.3333, 0.1758], ["C", 0.8333, 0.6667, 0.1758], ["C", 0.8333, 0.1667, 0.1758], ["Si", 1.0, 0.5, 0.2165], ["Si", 0.1667, 0.8333, 0.2165], ["Si", 0.0, 0.0, 0.2165], ["Si", 0.1667, 0.3333, 0.2165], ["Si", 0.3333, 0.6667, 0.2165], ["Si", 0.3333, 0.1667, 0.2165], ["Si", 0.5, 0.5, 0.2165], ["Si", 0.6667, 0.8333, 0.2165], ["Si", 0.5, 1.0, 0.2165], ["Si", 0.6667, 0.3333, 0.2165], ["Si", 0.8333, 0.6667, 0.2165], ["Si", 0.8333, 0.1667, 0.2165], ["C", 0.1667, 0.6667, 0.2301], ["C", 0.3333, 0.0, 0.2301], ["C", 0.1667, 0.1667, 0.2301], ["C", 0.3333, 0.5, 0.2301], ["C", 0.5, 0.8333, 0.2301], ["C", 0.5, 0.3333, 0.2301], ["C", 0.6667, 0.6667, 0.2301], ["C", 0.8333, 0.0, 0.2301], ["C", 0.6667, 0.1667, 0.2301], ["C", 0.8333, 0.5, 0.2301], ["C", 0.0, 0.8333, 0.2301], ["C", 0.0, 0.3333, 0.2301], ["H", 0.1667, 0.6667, 0.2531], ["H", 0.3333, 0.0, 0.2531], ["H", 0.1667, 0.1667, 0.2531], ["H", 0.3333, 0.5, 0.2531], ["H", 0.5, 0.8333, 0.2531], ["H", 0.5, 0.3333, 0.2531], ["H", 0.6667, 0.6667, 0.2531], ["H", 0.8333, 0.0, 0.2531], ["H", 0.6667, 0.1667, 0.2531], ["H", 0.8333, 0.5, 0.2531], ["H", 0.0, 0.8333, 0.2531], ["H", 0.0, 0.3333, 0.2531], ["O", 0.4845, 0.7899, 0.6778], ["O", 0.8328, 0.8387, 0.6784], ["Nd", 0.6442, 0.1422, 0.7184], ["Nd", 0.484, 0.7584, 0.7278], ["O", 0.1734, 0.7677, 0.7795], ["O", 0.448, 0.8027, 0.911], ["Nd", 0.2311, 0.4302, 0.8648], ["O", 0.9415, 0.7518, 0.7456], ["O", 0.3451, 0.6941, 0.6225], ["O", 0.6837, 0.855, 0.9643], ["O", 0.2204, 0.0997, 0.9099], ["O", 0.0664, 0.3972, 0.9025], ["O", 0.6675, 0.3312, 0.6241], ["O", 0.6562, 0.3379, 0.9646], ["Nd", 0.3318, 0.9567, 0.9279], ["Nd", 0.4529, 0.313, 0.9302], ["Nd", 0.5642, 0.6757, 0.9317], ["O", 0.7763, 0.304, 0.756], ["O", 0.1133, 0.1989, 0.8499], ["O", 0.7776, 0.4783, 0.6822], ["O", 0.6566, 0.7752, 0.8498], ["Nd", 0.2245, 0.5799, 0.7914], ["Nd", 0.6266, 0.5441, 0.8593], ["O", 0.1534, 0.336, 0.7829], ["Nd", 0.7047, 0.9131, 0.6502], ["O", 0.853, 0.1775, 0.9626], ["Nd", 0.8667, 0.9932, 0.858], ["O", 0.0009, 0.5029, 0.6258], ["O", 0.0277, 0.1466, 0.7354], ["Nd", 0.6353, 0.7608, 0.797], ["Nd", 0.5417, 0.3829, 0.6605], ["O", 0.5031, 0.0008, 0.9638], ["O", 0.9888, 0.4969, 0.965], ["Nd", 0.8135, 0.4493, 0.9292], ["O", 0.0022, 0.8426, 0.8491], ["Nd", 0.4626, 0.8284, 0.8599], ["O", 0.4538, 0.3457, 0.7591], ["O", 0.9771, 0.9881, 0.6244], ["Nd", 0.1873, 0.5872, 0.936], ["O", 0.4093, 0.534, 0.8222], ["Nd", 0.7138, 0.5115, 0.7555], ["O", 0.3309, 0.1539, 0.9647], ["Nd", 0.8972, 0.1736, 0.7736], ["Nd", 0.3571, 0.932, 0.6605], ["O", 0.0897, 0.7178, 0.909], ["O", 0.2516, 0.5649, 0.7372], ["Nd", 0.3414, 0.3028, 0.8032], ["O", 0.5583, 0.0133, 0.8221], ["O", 0.3722, 0.674, 0.9663], ["Nd", 0.1398, 0.1273, 0.6589], ["O", 0.8265, 0.1494, 0.6231], ["O", 0.8266, 0.6537, 0.9643], ["Nd", 0.8649, 0.9048, 0.7239], ["Nd", 0.624, 0.2017, 0.8591], ["O", 0.7528, 0.6166, 0.8004], ["O", 0.7321, 0.6042, 0.9078], ["O", 0.6957, 0.0442, 0.8765], ["O", 0.4963, 0.4911, 0.9646], ["O", 0.0087, 0.0066, 0.965], ["O", 0.5287, 0.1706, 0.679], ["Nd", 0.153, 0.7687, 0.7251], ["O", 0.8095, 0.6593, 0.6232], ["O", 0.1636, 0.8239, 0.9635], ["Nd", 0.2696, 0.5487, 0.6591], ["O", 0.3071, 0.3555, 0.6837], ["O", 0.1804, 0.3611, 0.9646], ["O", 0.1608, 0.3317, 0.6265], ["O", 0.4197, 0.4811, 0.8965], ["O", 0.2467, 0.0444, 0.8057], ["O", 0.7067, 0.9858, 0.7463], ["O", 0.5218, 0.996, 0.6239], ["O", 0.3812, 0.9821, 0.8749], ["Nd", 0.6819, 0.0379, 0.9283], ["O", 0.7923, 0.451, 0.8631], ["Nd", 0.8286, 0.3137, 0.656], ["O", 0.871, 0.9737, 0.9092], ["Nd", 0.0624, 0.1899, 0.9311], ["O", 0.1501, 0.9415, 0.6872], ["O", 0.4907, 0.5116, 0.6256], ["O", 0.1621, 0.6763, 0.681], ["Nd", 0.9561, 0.8253, 0.9314], ["Nd", 0.9585, 0.7111, 0.6603], ["O", 0.3312, 0.1668, 0.6274], ["Nd", 0.2545, 0.3441, 0.7328], ["O", 0.7827, 0.1058, 0.6838], ["Nd", 0.4109, 0.9781, 0.7839], ["O", 0.6059, 0.2225, 0.911], ["O", 0.4045, 0.939, 0.732], ["O", 0.8725, 0.9679, 0.8009], ["O", 0.6419, 0.6842, 0.746], ["Nd", 0.2313, 0.0622, 0.8597], ["O", 0.2075, 0.6255, 0.8436], ["Nd", 0.0187, 0.6406, 0.8636], ["Nd", 0.0071, 0.8399, 0.7962], ["O", 0.4391, 0.7723, 0.7803], ["O", 0.1618, 0.8393, 0.6253], ["O", 0.4593, 0.2924, 0.8477]]}, "structure_after_r2scan": {"lattice_angstrom": [[9.228, 5.328, 0.0], [-9.228, 5.328, 0.0], [0.0, 0.0, 46.511]], "sites_fractional": [["Si", 0.0016, 0.5006, 0.5908], ["Si", 0.1644, 0.8335, 0.5911], ["Si", 0.9961, 0.9969, 0.5901], ["Si", 0.1619, 0.3293, 0.5911], ["Si", 0.3329, 0.6696, 0.5896], ["Si", 0.3321, 0.1655, 0.592], ["Si", 0.4927, 0.4994, 0.5914], ["Si", 0.6643, 0.8309, 0.58], ["Si", 0.5057, 0.0026, 0.59], ["Si", 0.6642, 0.334, 0.5893], ["Si", 0.831, 0.6654, 0.5896], ["Si", 0.8311, 0.1689, 0.589], ["C", 0.1657, 0.6681, 0.5765], ["C", 0.3345, 0.0001, 0.5776], ["C", 0.1649, 0.1644, 0.5771], ["C", 0.3285, 0.4993, 0.5768], ["C", 0.4987, 0.8337, 0.5748], ["C", 0.4964, 0.3338, 0.577], ["C", 0.6626, 0.6628, 0.5756], ["C", 0.8318, 0.0005, 0.5755], ["C", 0.6662, 0.1686, 0.5753], ["C", 0.8337, 0.4998, 0.5764], ["C", 0.9982, 0.8327, 0.5762], ["C", 0.9993, 0.3333, 0.5762], ["Si", 0.1658, 0.6664, 0.5358], ["Si", 0.3336, 0.0006, 0.5362], ["Si", 0.1671, 0.1662, 0.536], ["Si", 0.3316, 0.4989, 0.5359], ["Si", 0.4989, 0.8333, 0.534], ["Si", 0.4984, 0.3328, 0.536], ["Si", 0.6656, 0.6648, 0.5343], ["Si", 0.8338, 0.0007, 0.5341], ["Si", 0.6664, 0.1676, 0.5352], ["Si", 0.8342, 0.4999, 0.5357], ["Si", 0.0006, 0.8332, 0.5356], ["Si", 0.0001, 0.334, 0.5356], ["C", 0.1667, 0.5, 0.5217], ["C", 0.3333, 0.8333, 0.5217], ["C", 0.1667, 1.0, 0.5217], ["C", 0.3333, 0.3333, 0.5217], ["C", 0.5, 0.6667, 0.5217], ["C", 0.5, 0.1667, 0.5217], ["C", 0.6667, 0.5, 0.5217], ["C", 0.8333, 0.8333, 0.5217], ["C", 0.6667, 1.0, 0.5217], ["C", 0.8333, 0.3333, 0.5217], ["C", 0.0, 0.6667, 0.5217], ["C", 0.0, 0.1667, 0.5217], ["Si", 0.1667, 0.5, 0.4809], ["Si", 0.3333, 0.8333, 0.4809], ["Si", 0.1667, 1.0, 0.4809], ["Si", 0.3333, 0.3333, 0.4809], ["Si", 0.5, 0.6667, 0.4809], ["Si", 0.5, 0.1667, 0.4809], ["Si", 0.6667, 0.5, 0.4809], ["Si", 0.8333, 0.8333, 0.4809], ["Si", 0.6667, 1.0, 0.4809], ["Si", 0.8333, 0.3333, 0.4809], ["Si", 0.0, 0.6667, 0.4809], ["Si", 0.0, 0.1667, 0.4809], ["C", 0.1667, 0.6667, 0.4674], ["C", 0.3333, 0.0, 0.4674], ["C", 0.1667, 0.1667, 0.4674], ["C", 0.3333, 0.5, 0.4674], ["C", 0.5, 0.8333, 0.4674], ["C", 0.5, 0.3333, 0.4674], ["C", 0.6667, 0.6667, 0.4674], ["C", 0.8333, 0.0, 0.4674], ["C", 0.6667, 0.1667, 0.4674], ["C", 0.8333, 0.5, 0.4674], ["C", 0.0, 0.8333, 0.4674], ["C", 0.0, 0.3333, 0.4674], ["Si", 0.1667, 0.6667, 0.4268], ["Si", 0.3333, 0.0, 0.4268], ["Si", 0.1667, 0.1667, 0.4268], ["Si", 0.3333, 0.5, 0.4268], ["Si", 0.5, 0.8333, 0.4268], ["Si", 0.5, 0.3333, 0.4268], ["Si", 0.6667, 0.6667, 0.4268], ["Si", 0.8333, 0.0, 0.4268], ["Si", 0.6667, 0.1667, 0.4268], ["Si", 0.8333, 0.5, 0.4268], ["Si", 0.0, 0.8333, 0.4268], ["Si", 0.0, 0.3333, 0.4268], ["C", 1.0, 0.5, 0.4134], ["C", 0.1667, 0.8333, 0.4134], ["C", 0.0, 0.0, 0.4134], ["C", 0.1667, 0.3333, 0.4134], ["C", 0.3333, 0.6667, 0.4134], ["C", 0.3333, 0.1667, 0.4134], ["C", 0.5, 0.5, 0.4134], ["C", 0.6667, 0.8333, 0.4134], ["C", 0.5, 1.0, 0.4134], ["C", 0.6667, 0.3333, 0.4134], ["C", 0.8333, 0.6667, 0.4134], ["C", 0.8333, 0.1667, 0.4134], ["Si", 1.0, 0.5, 0.3727], ["Si", 0.1667, 0.8333, 0.3727], ["Si", 0.0, 0.0, 0.3727], ["Si", 0.1667, 0.3333, 0.3727], ["Si", 0.3333, 0.6667, 0.3727], ["Si", 0.3333, 0.1667, 0.3727], ["Si", 0.5, 0.5, 0.3727], ["Si", 0.6667, 0.8333, 0.3727], ["Si", 0.5, 1.0, 0.3727], ["Si", 0.6667, 0.3333, 0.3727], ["Si", 0.8333, 0.6667, 0.3727], ["Si", 0.8333, 0.1667, 0.3727], ["C", 0.1667, 0.6667, 0.3591], ["C", 0.3333, 0.0, 0.3591], ["C", 0.1667, 0.1667, 0.3591], ["C", 0.3333, 0.5, 0.3591], ["C", 0.5, 0.8333, 0.3591], ["C", 0.5, 0.3333, 0.3591], ["C", 0.6667, 0.6667, 0.3591], ["C", 0.8333, 0.0, 0.3591], ["C", 0.6667, 0.1667, 0.3591], ["C", 0.8333, 0.5, 0.3591], ["C", 0.0, 0.8333, 0.3591], ["C", 0.0, 0.3333, 0.3591], ["H", 0.1667, 0.6667, 0.3361], ["H", 0.3333, 0.0, 0.3361], ["H", 0.1667, 0.1667, 0.3361], ["H", 0.3333, 0.5, 0.3361], ["H", 0.5, 0.8333, 0.3361], ["H", 0.5, 0.3333, 0.3361], ["H", 0.6667, 0.6667, 0.3361], ["H", 0.8333, 0.0, 0.3361], ["H", 0.6667, 0.1667, 0.3361], ["H", 0.8333, 0.5, 0.3361], ["H", 0.0, 0.8333, 0.3361], ["H", 0.0, 0.3333, 0.3361], ["Si", 0.9956, 0.497, 0.0003], ["Si", 0.1663, 0.8304, 0.9985], ["Si", 0.0025, 0.0003, 0.0001], ["Si", 0.1706, 0.3393, 0.9997], ["Si", 0.342, 0.6681, 0.0006], ["Si", 0.3328, 0.1627, 0.9999], ["Si", 0.4988, 0.497, 0.0005], ["Si", 0.6715, 0.8378, 0.9993], ["Si", 0.5023, 0.0004, 0.9991], ["Si", 0.6637, 0.3333, 0.9997], ["Si", 0.8321, 0.6629, 0.9998], ["Si", 0.8385, 0.1687, 0.9981], ["C", 0.1684, 0.6648, 0.012], ["C", 0.3334, 0.9966, 0.0128], ["C", 0.1684, 0.1688, 0.0128], ["C", 0.336, 0.5006, 0.0143], ["C", 0.5047, 0.8365, 0.0134], ["C", 0.4981, 0.3308, 0.0138], ["C", 0.6669, 0.6671, 0.0126], ["C", 0.8367, 0.0023, 0.013], ["C", 0.6697, 0.1677, 0.012], ["C", 0.8315, 0.4982, 0.0138], ["C", 0.0007, 0.8316, 0.0127], ["C", 0.0012, 0.3337, 0.0131], ["Si", 0.167, 0.6664, 0.0535], ["Si", 0.3331, 0.999, 0.0537], ["Si", 0.167, 0.1674, 0.0537], ["Si", 0.3336, 0.4998, 0.0544], ["Si", 0.5011, 0.8341, 0.054], ["Si", 0.4994, 0.3327, 0.0541], ["Si", 0.6666, 0.6669, 0.0537], ["Si", 0.8337, 0.0006, 0.0537], ["Si", 0.6674, 0.1668, 0.0534], ["Si", 0.8327, 0.4994, 0.0542], ["Si", 0.0002, 0.8329, 0.0537], ["Si", 0.9998, 0.3329, 0.0538], ["C", 0.1667, 0.5, 0.0676], ["C", 0.3333, 0.8333, 0.0676], ["C", 0.1667, 1.0, 0.0676], ["C", 0.3333, 0.3333, 0.0676], ["C", 0.5, 0.6667, 0.0676], ["C", 0.5, 0.1667, 0.0676], ["C", 0.6667, 0.5, 0.0676], ["C", 0.8333, 0.8333, 0.0676], ["C", 0.6667, 1.0, 0.0676], ["C", 0.8333, 0.3333, 0.0676], ["C", 0.0, 0.6667, 0.0676], ["C", 0.0, 0.1667, 0.0676], ["Si", 0.1667, 0.5, 0.1083], ["Si", 0.3333, 0.8333, 0.1083], ["Si", 0.1667, 1.0, 0.1083], ["Si", 0.3333, 0.3333, 0.1083], ["Si", 0.5, 0.6667, 0.1083], ["Si", 0.5, 0.1667, 0.1083], ["Si", 0.6667, 0.5, 0.1083], ["Si", 0.8333, 0.8333, 0.1083], ["Si", 0.6667, 1.0, 0.1083], ["Si", 0.8333, 0.3333, 0.1083], ["Si", 0.0, 0.6667, 0.1083], ["Si", 0.0, 0.1667, 0.1083], ["C", 0.1667, 0.6667, 0.1218], ["C", 0.3333, 0.0, 0.1218], ["C", 0.1667, 0.1667, 0.1218], ["C", 0.3333, 0.5, 0.1218], ["C", 0.5, 0.8333, 0.1218], ["C", 0.5, 0.3333, 0.1218], ["C", 0.6667, 0.6667, 0.1218], ["C", 0.8333, 0.0, 0.1218], ["C", 0.6667, 0.1667, 0.1218], ["C", 0.8333, 0.5, 0.1218], ["C", 0.0, 0.8333, 0.1218], ["C", 0.0, 0.3333, 0.1218], ["Si", 0.1667, 0.6667, 0.1624], ["Si", 0.3333, 0.0, 0.1624], ["Si", 0.1667, 0.1667, 0.1624], ["Si", 0.3333, 0.5, 0.1624], ["Si", 0.5, 0.8333, 0.1624], ["Si", 0.5, 0.3333, 0.1624], ["Si", 0.6667, 0.6667, 0.1624], ["Si", 0.8333, 0.0, 0.1624], ["Si", 0.6667, 0.1667, 0.1624], ["Si", 0.8333, 0.5, 0.1624], ["Si", 0.0, 0.8333, 0.1624], ["Si", 0.0, 0.3333, 0.1624], ["C", 1.0, 0.5, 0.1758], ["C", 0.1667, 0.8333, 0.1758], ["C", 0.0, 0.0, 0.1758], ["C", 0.1667, 0.3333, 0.1758], ["C", 0.3333, 0.6667, 0.1758], ["C", 0.3333, 0.1667, 0.1758], ["C", 0.5, 0.5, 0.1758], ["C", 0.6667, 0.8333, 0.1758], ["C", 0.5, 1.0, 0.1758], ["C", 0.6667, 0.3333, 0.1758], ["C", 0.8333, 0.6667, 0.1758], ["C", 0.8333, 0.1667, 0.1758], ["Si", 1.0, 0.5, 0.2165], ["Si", 0.1667, 0.8333, 0.2165], ["Si", 0.0, 0.0, 0.2165], ["Si", 0.1667, 0.3333, 0.2165], ["Si", 0.3333, 0.6667, 0.2165], ["Si", 0.3333, 0.1667, 0.2165], ["Si", 0.5, 0.5, 0.2165], ["Si", 0.6667, 0.8333, 0.2165], ["Si", 0.5, 1.0, 0.2165], ["Si", 0.6667, 0.3333, 0.2165], ["Si", 0.8333, 0.6667, 0.2165], ["Si", 0.8333, 0.1667, 0.2165], ["C", 0.1667, 0.6667, 0.2301], ["C", 0.3333, 0.0, 0.2301], ["C", 0.1667, 0.1667, 0.2301], ["C", 0.3333, 0.5, 0.2301], ["C", 0.5, 0.8333, 0.2301], ["C", 0.5, 0.3333, 0.2301], ["C", 0.6667, 0.6667, 0.2301], ["C", 0.8333, 0.0, 0.2301], ["C", 0.6667, 0.1667, 0.2301], ["C", 0.8333, 0.5, 0.2301], ["C", 0.0, 0.8333, 0.2301], ["C", 0.0, 0.3333, 0.2301], ["H", 0.1667, 0.6667, 0.2531], ["H", 0.3333, 0.0, 0.2531], ["H", 0.1667, 0.1667, 0.2531], ["H", 0.3333, 0.5, 0.2531], ["H", 0.5, 0.8333, 0.2531], ["H", 0.5, 0.3333, 0.2531], ["H", 0.6667, 0.6667, 0.2531], ["H", 0.8333, 0.0, 0.2531], ["H", 0.6667, 0.1667, 0.2531], ["H", 0.8333, 0.5, 0.2531], ["H", 0.0, 0.8333, 0.2531], ["H", 0.0, 0.3333, 0.2531], ["O", 0.5192, 0.8544, 0.6839], ["O", 0.8661, 0.8769, 0.6781], ["Nd", 0.6333, 0.125, 0.7171], ["Nd", 0.493, 0.7638, 0.731], ["O", 0.1702, 0.7547, 0.7848], ["O", 0.449, 0.8039, 0.9118], ["Nd", 0.2252, 0.4182, 0.8659], ["O", 0.9501, 0.7417, 0.7457], ["O", 0.3484, 0.6928, 0.6243], ["O", 0.6804, 0.8495, 0.9637], ["O", 0.2208, 0.1032, 0.9104], ["O", 0.076, 0.3854, 0.9043], ["O", 0.6598, 0.3301, 0.6244], ["O", 0.6516, 0.3391, 0.9647], ["Nd", 0.3353, 0.9647, 0.9294], ["Nd", 0.4515, 0.3138, 0.9314], ["Nd", 0.547, 0.6675, 0.9331], ["O", 0.7555, 0.2874, 0.755], ["O", 0.0996, 0.1855, 0.8517], ["O", 0.7669, 0.4903, 0.6807], ["O", 0.6495, 0.7638, 0.8505], ["Nd", 0.2378, 0.5798, 0.7935], ["Nd", 0.6102, 0.5319, 0.8629], ["O", 0.1448, 0.333, 0.784], ["Nd", 0.7264, 0.9558, 0.6534], ["O", 0.851, 0.1709, 0.9622], ["Nd", 0.8591, 0.9834, 0.8592], ["O", 0.0093, 0.4994, 0.6265], ["O", 0.0352, 0.1325, 0.7379], ["Nd", 0.6366, 0.7392, 0.7989], ["Nd", 0.5312, 0.3748, 0.66], ["O", 0.5052, 0.0004, 0.9636], ["O", 0.9804, 0.4902, 0.9648], ["Nd", 0.8067, 0.4531, 0.9293], ["O", 0.0036, 0.838, 0.8493], ["Nd", 0.4609, 0.8295, 0.8615], ["O", 0.4461, 0.3599, 0.7606], ["O", 0.9762, 0.9927, 0.6249], ["Nd", 0.1729, 0.5743, 0.9367], ["O", 0.4055, 0.5226, 0.8235], ["Nd", 0.7155, 0.5057, 0.7558], ["O", 0.3303, 0.15, 0.9647], ["Nd", 0.8932, 0.1595, 0.7716], ["Nd", 0.3607, 0.9249, 0.66], ["O", 0.046, 0.6773, 0.9103], ["O", 0.2584, 0.5696, 0.7398], ["Nd", 0.3273, 0.2935, 0.8034], ["O", 0.5338, 0.0141, 0.8264], ["O", 0.3635, 0.6695, 0.9657], ["Nd", 0.1418, 0.1128, 0.6594], ["O", 0.8274, 0.1618, 0.6237], ["O", 0.8276, 0.651, 0.9646], ["Nd", 0.872, 0.8938, 0.7252], ["Nd", 0.6085, 0.1942, 0.8625], ["O", 0.7646, 0.6114, 0.7997], ["O", 0.7099, 0.5948, 0.9105], ["O", 0.6942, 0.043, 0.8771], ["O", 0.4915, 0.4881, 0.9651], ["O", 0.0073, 0.0002, 0.9649], ["O", 0.5188, 0.1641, 0.6791], ["Nd", 0.1609, 0.7592, 0.7252], ["O", 0.8148, 0.6621, 0.6238], ["O", 0.161, 0.8223, 0.9625], ["Nd", 0.24, 0.5207, 0.6558], ["O", 0.2945, 0.3502, 0.6841], ["O", 0.176, 0.358, 0.9644], ["O", 0.1562, 0.3223, 0.6265], ["O", 0.414, 0.4745, 0.8969], ["O", 0.2384, 0.0417, 0.806], ["O", 0.7165, 0.9819, 0.7426], ["O", 0.5272, 0.9938, 0.6243], ["O", 0.3667, 0.9717, 0.8777], ["Nd", 0.6801, 0.0293, 0.9291], ["O", 0.7833, 0.446, 0.8664], ["Nd", 0.824, 0.3314, 0.6555], ["O", 0.8691, 0.9678, 0.9093], ["Nd", 0.0609, 0.1827, 0.9316], ["O", 0.1586, 0.9275, 0.6877], ["O", 0.4864, 0.5053, 0.6261], ["O", 0.149, 0.6529, 0.6818], ["Nd", 0.9482, 0.819, 0.9321], ["Nd", 0.9612, 0.7184, 0.6608], ["O", 0.3297, 0.1639, 0.628], ["Nd", 0.2505, 0.3465, 0.7337], ["O", 0.8056, 0.1456, 0.6837], ["Nd", 0.3972, 0.9638, 0.7866], ["O", 0.5903, 0.2131, 0.9126], ["O", 0.4023, 0.9326, 0.7363], ["O", 0.8604, 0.9566, 0.8005], ["O", 0.6514, 0.6852, 0.7461], ["Nd", 0.227, 0.0587, 0.8601], ["O", 0.207, 0.6157, 0.8465], ["Nd", 0.0125, 0.6351, 0.8632], ["Nd", 0.0063, 0.8348, 0.7965], ["O", 0.4533, 0.7737, 0.7832], ["O", 0.1593, 0.8366, 0.6263], ["O", 0.446, 0.2835, 0.8488]]}, "definitions": "The barrier for holes is the channel's valence edge less the insulator's, and that for electrons is the insulator's conduction edge less the channel's. By our own rule, the glass's valence edge passes over one filled level for every 20 anions, which in oxides usually puts it 0.2 to 0.7 eV under the highest, and with nitrogen can put it further. Its conduction edge passes over up to as many empty levels that are spread over fewer than ten atoms.", "notes_on_the_results": {"caveats": ["Half or more of this design's stacks partly crystallised, so its mean barriers aren't those of a wholly amorphous insulator."]}, "run_times": ["r²SCAN and HSE06 on the channel's crystal in our DFT code (8 atoms): 8 s on 16 vCPUs (Intel Xeon).", "melt, quench and vibrations of the glass with PET-MAD, 6 runs (95 atoms): 1,860 to 2,078 s each on 4 vCPUs (AMD EPYC).", "r²SCAN relaxation of the glass in our DFT code, 6 runs (95 atoms): 143 to 691 s each on 16 vCPUs (AMD EPYC, Intel Xeon).", "levels of the glass in our DFT code, once with HSE06 and twice with dielectric-dependent PBE0, 6 runs (95 atoms): 255 to 420 s each on 16 vCPUs (AMD EPYC, Intel Xeon).", "melt and quench of the insulator on the channel with PET-MAD, 10 runs (265 atoms): 585 to 1,486 s each on 16 vCPUs (AMD EPYC).", "r²SCAN relaxation of the stack in our DFT code, 10 runs (361 atoms): 249 to 399 s each on 16 vCPUs (AMD EPYC, Intel Xeon)."]}